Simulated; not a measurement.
{"formula": "CaMn2Cm2Ti2O12", "space_group": "P1", "property": "magnetic ground state among collinear orders", "method": {"name": "r²SCAN+U (U = 1.7 eV on Mn and 1.4 eV on Ti)", "program": "dft", "known_error": "On oxides and halides with a U in our tests, it told rightly whether a magnet has a net moment or is an antiferromagnet in 158 of 184, missed measured ordered moments by 0.3 μB on average, and gave an order to 10 of 11 that really have none."}, "notes": ["The moments are spins alone, and a site's is that within a sphere whose radius is about 0.4 of its atom's shortest bond.", "A label such as Mn1 counts that element's sites, in the structure's order.", "The values with spin–orbit coupling rest on a further run, with no atom moved and the spins started along c. All the others leave it out.", "Nearly all the compounds of Cm from which the hull is built are copies of like elements' compounds, so a missing competing phase is likelier than usual.", "In our tests on oxides, the gap in r²SCAN with a U missed measured ones by 0.5 eV on average, and was about as often too wide as too narrow.", "With spin–orbit coupling a gap in r²SCAN+U is usually too narrow, so it needn't be nearer the real one than the gap without."], "caution": "Some of these results are doubtful; see the notes after them.", "values": {"magnetic_order": "antiferromagnetic", "kind_of_order_is_decided_in_this_method": true, "net_moment_μB_per_formula_unit": 0.0, "site_moments_μB": {"Mn1": [2.53, -2.53], "Mn2": [2.54, -2.54], "Cm1": [6.41, -6.41], "Cm2": [6.39, -6.39]}, "with_spin_orbit": {"sizes_of_spin_moments_μB": {"Mn": 2.53, "Cm": 6.22}}, "without_it_on_the_same_k_points": {"sizes_of_spin_moments_μB": {"Mn": 2.54, "Cm": 6.4}}, "list_of_orders": [{"order": "the ground state's order (spins opposed in all of the Cm1–Mn1 pairs at 3.11 Å, all of the Cm1–Mn2 pairs at 3.24 Å, all of the Cm2–Mn1 pairs at 3.31 Å, none of the Cm2–Mn2 pairs at 3.43 Å, none of the Cm1–Cm2 pairs at 5.15 Å, none of the Cm1–Cm1 pairs at 5.33 Å, none of the Cm2–Cm2 pairs at 5.33 Å, all of the Cm1–Cm1 pairs at 5.37 Å and all of the Cm2–Cm2 pairs at 5.37 Å)", "energy_meV_per_magnetic_atom": -16.5}, {"order": "spins opposed in all of the Cm1–Mn1 pairs at 3.11 Å, none of the Cm1–Mn2 pairs at 3.24 Å, none of the Cm2–Mn1 pairs at 3.31 Å, all of the Cm2–Mn2 pairs at 3.43 Å, half of the Cm1–Cm2 pairs at 5.15 Å, all of the Cm1–Cm1 pairs at 5.33 Å, all of the Cm2–Cm2 pairs at 5.33 Å, none of the Cm1–Cm1 pairs at 5.37 Å and none of the Cm2–Cm2 pairs at 5.37 Å", "energy_meV_per_magnetic_atom": -16.1}, {"order": "spins opposed in all of the Cm1–Mn1 pairs at 3.11 Å, all of the Cm1–Mn2 pairs at 3.24 Å, none of the Cm2–Mn1 pairs at 3.31 Å, all of the Cm2–Mn2 pairs at 3.43 Å, half of the Cm1–Cm2 pairs at 5.15 Å, all of the Cm1–Cm1 pairs at 5.33 Å, all of the Cm2–Cm2 pairs at 5.33 Å, none of the Cm1–Cm1 pairs at 5.37 Å and none of the Cm2–Cm2 pairs at 5.37 Å", "energy_meV_per_magnetic_atom": -16.0}, {"order": "Cm opposed to Mn (spins opposed in all of the Cm1–Mn1 pairs at 3.11 Å, all of the Cm1–Mn2 pairs at 3.24 Å, all of the Cm2–Mn1 pairs at 3.31 Å, all of the Cm2–Mn2 pairs at 3.43 Å, none of the Cm1–Cm2 pairs at 5.15 Å, none of the Cm1–Cm1 pairs at 5.33 Å, none of the Cm2–Cm2 pairs at 5.33 Å, none of the Cm1–Cm1 pairs at 5.37 Å and none of the Cm2–Cm2 pairs at 5.37 Å)", "energy_meV_per_magnetic_atom": -15.4}, {"order": "parallel spins", "energy_meV_per_magnetic_atom": 0}]}, "structure": {"cell": {"a": 5.325, "b": 5.368, "c": 7.58, "alpha": 89.77, "beta": 90.01, "gamma": 89.64}, "sites": [["Ca", "1a", 0.0019, 0.0051, 0.0003], ["Mn", "1a", 0.0069, 0.5371, 0.2503], ["Mn", "1a", 0.5061, 0.0323, 0.7514], ["Cm", "1a", 0.0166, 0.0755, 0.5], ["Cm", "1a", 0.5139, 0.4977, 0.0003], ["Ti", "1a", 0.0082, 0.5434, 0.735], ["Ti", "1a", 0.5067, 0.0239, 0.2638], ["O", "1a", 0.077, 0.5446, 0.0054], ["O", "1a", 0.2065, 0.8252, 0.2766], ["O", "1a", 0.2145, 0.8328, 0.7251], ["O", "1a", 0.2733, 0.3112, 0.282], ["O", "1a", 0.2783, 0.307, 0.7197], ["O", "1a", 0.4388, 0.0508, 0.9961], ["O", "1a", 0.576, 0.0209, 0.5051], ["O", "1a", 0.7238, 0.7633, 0.7984], ["O", "1a", 0.7304, 0.7566, 0.2033], ["O", "1a", 0.7794, 0.2513, 0.7888], ["O", "1a", 0.7895, 0.2579, 0.213], ["O", "1a", 0.9417, 0.5292, 0.4957]], "relaxed_in": "r²SCAN+U (U = 1.7 eV on Mn and 1.4 eV on Ti)", "starting_structure": "a guess, made by putting other elements into another crystal's structure, with its cell estimated from like compounds, by learned potentials and a fit to DFT's volumes"}, "ground_state": {"method": "r²SCAN+U", "program": "dft", "energy_above_hull_meV_per_atom": 60}, "notes_on_the_results": {"notes": ["By their coarse meshes of k-points, the list's energies can be several meV off.", "Spins are opposed in all of the Cm1–Mn1 pairs at 3.11 Å and in all of the Cm2–Mn2 pairs at 3.14 Å. The spins form (2 −1 0) layers 1.1 to 1.3 Å apart, two up and two down. The pairs that O bridges at over 140° are Cm–O–Cm at 5.15 to 5.33 Å (165 to 169°), all parallel; and Cm–O–Cm at 5.37 Å (163°), all opposed.", "This is the lowest state found from 35 collinear starts. The list's distances and energies, per Mn or Cm atom, are from rougher runs with fewer k-points, on the structure relaxed from parallel spins. With the full k-points, and relaxed only where that promised a gain, this state lies 16.3 meV per Mn or Cm atom below parallel spins. Relaxing this order promised next to no gain, so its structure is the one to which the parallel start relaxed. The list leaves out further states, from −15.5 up.", "The ground state's band edges weren't searched for again with spin–orbit coupling, so its gap with that may be too wide."]}}